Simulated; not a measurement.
{"formula": "In2Ga3P3S3", "space_group": "Pmm2", "property": "band gap under pressure", "method": {"name": "r²SCAN, from cells of slightly less and more volume with the shape and atoms relaxed, at 0 K", "program": "dft", "known_error": "In our tests of r²SCAN on nine mostly stiff crystals without moments, the gap's dE/d ln V was on average 1.0 eV from the measured one and its dE/dP 7 meV per GPa, though a soft crystal's error per GPa can be many times that."}, "notes": ["The remaining notes are on the crystal's structure and ground state.", "The gap in r²SCAN is typically 20 to 30% too narrow, by our tests."], "caution": "Some of these results are doubtful; see the notes after them.", "structure": {"cell": {"a": 3.898, "b": 11.933, "c": 5.485}, "sites": [["In", "2g", 0, 0.3367, 0], ["Ga", "1a", 0, 0, 0.0151], ["Ga", "2h", 0.5, 0.1587, 0.5104], ["P", "1c", 0.5, 0, 0.7684], ["P", "2g", 0, 0.1603, 0.2655], ["S", "1b", 0, 0.5, 0.2535], ["S", "2h", 0.5, 0.3288, 0.7096]], "relaxed_in": "r²SCAN", "starting_structure": "a calculated one, made by putting other elements into a structure from the Materials Project or the Crystallography Open Database and relaxing it with the learned potential PET-OMat"}, "values": {"gap_slope_with_pressure_meV_per_GPa": null, "gap_slope_with_log_volume_eV": null, "least_direct_gap_slope_with_log_volume_eV": null, "hydrostatic_bulk_modulus_GPa": 50.8}, "ground_state": {"method": "r²SCAN", "program": "dft", "energy_above_hull_meV_per_atom": 32, "band_gap_eV": 1.57, "magnetic_order": "none"}, "notes_on_the_results": {"notes": ["With 2% less and more volume (steps of 0.02 in ln V), and the shape and atoms relaxed, the pressure changes by +1.06 and −0.97 GPa, which is a bulk modulus of 50.8 GPa. Each 1% of volume changes a by 0.27%, b by 0.37% and c by 0.35%.", "The r²SCAN gap changes by +72 meV when squeezed and by −81 meV when stretched. Those make no single slope. The squeezed side alone gives a dE/d ln V of −3.62 eV and the stretched side −4.07, and neither counts as a result.", "The least direct gap changes by +72 meV when squeezed and by −81 meV when stretched. Those make no single slope. The squeezed side alone gives a dE/d ln V of −3.62 eV and the stretched side −4.06, and neither counts as a result."]}, "run_times": {"this_property": ["r²SCAN relaxation in a fixed cell, 6 runs (11 atoms, 140 k-points): from 9 s (1 step) to 32 s (5 steps) on 16 vCPUs, summing to 1.9 min.", "r²SCAN single point with band energies, 3 runs (11 atoms, bands at 32 k-points): from 17 s to 21 s (both of those: 40 k-points) on 4 vCPUs (AMD EPYC), summing to 56 s.", "Together these used 34 vCPU-minutes."]}}